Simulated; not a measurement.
{"formula": "K2Ti(IO3)6", "space_group": "R-3", "property": "electronic permittivity and Born charges", "method": {"name": "HSE06 perturbation theory, with the ions held, on the structure from r²SCAN", "program": "dft", "known_error": "In our tests of HSE06 on 19 crystals without moments, the electronic permittivity was typically 2% from the measured one, and at worst 35% too low."}, "notes": ["The indices and the reflectance, at normal incidence, hold well below the gap and above the vibrations, and the polarisability is by Clausius and Mossotti's relation. A single permittivity is a mean over directions, and the single index and the reflectance follow from the mean electronic permittivity. The principal indices are listed lowest first, and the birefringence is their spread.", "Tensors have x along a and y in the plane of a and b, and a Born tensor is that of the atom at its site's listed position, with a row for each direction of the field. An element's sites are numbered in the structure's order.", "The structure's stability wasn't tested in HSE06.", "The values leave out spin–orbit coupling.", "The remaining notes are on the crystal's structure and ground state.", "In a wide-gap oxide of Ti, V, Nb, Ta, Mo or W, the gap in r²SCAN is typically 0 to 15% below the measured edge of absorption, by our tests."], "values": {"electronic_permittivity": 3.88, "refractive_index": 1.97, "principal_refractive_indices": [1.955, 1.978, 1.978], "birefringence": 0.023, "reflectance_below_the_gap": 0.107, "electronic_polarisability_Å3_per_formula_unit": 49.0, "electronic_permittivity_tensor": [[3.91, 0, 0], [0, 3.91, 0], [0, 0, 3.82]], "born_charges_e": [{"site": "K", "mean": 1.31, "tensor": [[1.36, -0.02, 0], [0.02, 1.36, 0], [0, 0, 1.22]]}, {"site": "Ti", "mean": 6.75, "tensor": [[7.38, -0.85, 0], [0.85, 7.38, 0], [0, 0, 5.47]]}, {"site": "I", "mean": 4.34, "tensor": [[4.02, 1.47, -0.18], [1.04, 4.65, 0.19], [-0.15, -1.0, 4.36]]}, {"site": "O1", "mean": -1.68, "tensor": [[-1.06, 0.04, -0.34], [-0.12, -1.39, -0.53], [-0.61, 0.28, -2.58]]}, {"site": "O2", "mean": -1.87, "tensor": [[-2.0, 1.11, 0.64], [0.77, -2.08, -0.37], [0.89, -0.6, -1.52]]}, {"site": "O3", "mean": -2.36, "tensor": [[-1.4, 0.65, 0.28], [1.28, -4.1, -1.35], [0.43, -1.0, -1.57]]}]}, "structure": {"cell": {"a": 11.293, "c": 11.373}, "sites": [["K", "6c", 0, 0, 0.3243], ["Ti", "3a", 0, 0, 0], ["I", "18f", 0.0152, 0.4014, 0.7768], ["O", "18f", 0.0513, 0.5737, 0.3601], ["O", "18f", 0.0688, 0.5448, 0.1186], ["O", "18f", 0.0637, 0.1578, 0.1044]], "relaxed_in": "r²SCAN", "starting_structure": "a measured one from the Crystallography Open Database"}, "ground_state": {"method": "r²SCAN", "program": "dft", "energy_above_hull_meV_per_atom": 0, "magnetic_order": "none"}, "run_times": {"this_property": ["HSE06 single point (27 atoms, 2×2×2 k-mesh): 11 s on 16 vCPUs (AMD EPYC).", "HSE06 DFPT permittivity and Born charges with their ground state (27 atoms, 2×2×2 k-mesh, further k-points of its own for the field's response): 46 s on 16 vCPUs (AMD EPYC).", "Together these used 15 vCPU-minutes."]}}